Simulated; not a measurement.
{"formula": "RaNiCm2O5", "space_group": "Immm", "property": "band gap", "method": {"name": "HSE06, without phonons or spin–orbit coupling, but for the values that name the coupling", "program": "dft", "known_error": "We have no test on such magnets, and in our tests on four magnetic dioxides of actinides HSE06 missed the measured gap by 0.3 eV on average."}, "notes": ["Whether the gap is direct is judged in the zone of the magnetic cell, which is twice as large as the crystal's primitive cell and folds its bands.", "Excitations within a partly filled d shell can absorb light far below this gap.", "That is with the moments along c, and is only an estimate, since a magnet's band edges may be other states in the two methods.", "The remaining notes are on the crystal's structure and ground state.", "Nearly all the compounds of Cm and Ra from which the hull is built are copies of like elements' compounds, so a missing competing phase is likelier than usual.", "r²SCAN+U can choose the wrong magnetic order, or give one to a crystal that really has none."], "values": {"band_gap_eV": 3.73, "gap_type": "indirect", "least_direct_gap_eV": 3.77, "band_gap_with_spin_orbit_eV": 3.49, "sizes_of_the_largest_moments_within_atomic_spheres_μB": {"Cm": 6.41, "Ni": 1.65}}, "structure": {"cell": {"a": 3.859, "b": 5.953, "c": 11.654}, "sites": [["Ra", "2a", 0, 0, 0], ["Ni", "2c", 0.5, 0.5, 0], ["Cm", "4j", 0.5, 0, 0.2958], ["O", "2d", 0.5, 0, 0.5], ["O", "8l", 0, 0.2374, 0.3535]], "relaxed_in": "r²SCAN+U (U = 2.4 eV on Ni)", "starting_structure": "a guess, made by putting other elements into another crystal's structure, with its cell estimated from like compounds, by learned potentials and a fit to DFT's volumes"}, "ground_state": {"method": "r²SCAN+U", "program": "dft", "energy_above_hull_meV_per_atom": 0, "band_gap_eV": 2.63, "band_gap_with_spin_orbit_eV": 2.39, "magnetic_order": "antiferromagnetic"}, "notes_on_the_results": {"notes": ["The gap with spin–orbit coupling is HSE06's, less the 0.24 eV that the coupling takes from the gap in r²SCAN+U on this structure."]}, "run_times": {"this_property": ["HSE06 single point with band energies (18 atoms, 30 k-points, bands at 5 k-points, spin-polarised): 6.9 min on 32 vCPUs (Intel Xeon)."]}}